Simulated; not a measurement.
{"formula": "CaPd2Sn", "space_group": "R-3m", "property": "Bader charges", "method": {"name": "r²SCAN, with Bader's analysis of the density", "program": "our DFT code", "known_error": "In our tests on over 100 crystals, our DFT code's and VASP's mean charges of an element differed by 0.01 e in the median, and by about 0.3 e at most, in perchlorates, where our DFT code's match a calculation with all the electrons."}, "notes": ["A Bader charge is not an oxidation state: in a salt it's usually smaller, and in an alloy it also counts how the atoms share the space.", "Our own script averages the atoms' charges, and gives any maximum of the density on a bond between two like atoms of a non-metal or metalloid to those atoms.", "Electrons between the atoms, as in an electride, count as an atom's unless the density has a maximum there.", "The values leave out spin–orbit coupling."], "caution": "The crystal's structure or ground state is in some doubt; see the notes after the results.", "values": {"mean_charges_e": {"Ca": 1.42, "Pd": -0.8, "Sn": 0.18}, "mean_basin_volumes_Å3": {"Ca": 13.9, "Pd": 23.6, "Sn": 24.0}}, "structure": {"cell": {"a": 4.597, "c": 13.972}, "sites": [["Ca", "3a", 0, 0, 0], ["Pd", "6c", 0, 0, 0.2068], ["Sn", "3b", 0, 0, 0.5]], "relaxed_in": "r²SCAN", "starting_structure": "a calculated one from the Alexandria database"}, "ground_state": {"method": "r²SCAN", "program": "our DFT code", "energy_above_hull_meV_per_atom": 41, "magnetic_order": "none"}, "notes_on_the_results": {"notes": ["The remaining notes are on the crystal's structure and ground state.", "The crystal lies 41 meV per atom above another structure of this formula, one built by analogy with a form of EuPd₂Ge, in space group Pna2_1."]}, "run_times": {"this_property": ["Our DFT code, r²SCAN single point with Bader charges (4 atoms, 2,700 k-points): 28 s on 4 vCPUs (Intel Xeon)."]}}